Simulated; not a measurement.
{"formula": "PrFe4P12", "space_group": "Im-3", "property": "the elastic constants, and the bulk, shear and Young's moduli", "method": {"name": "small strains, starting from the crystal as relaxed in PBE", "program": "our DFT code", "run_in": "PBE", "as_run": ["Our DFT code strained the relaxed crystal, in PBE."], "in_general": "The cell is strained slightly along each independent direction, its atoms are relaxed, and the elastic constants are read from the stresses, in the ground state's own method and magnetic order. The moduli are Hill's means for a dense polycrystal at 0 K. They say how a perfect crystal gives at first, and nothing of when it yields or breaks. Our DFT code, VASP or ABINIT gives the forces and stresses, and our own scripts fit the constants to them. Outside our DFT code they also relax the atoms, and they correct VASP's stress for its cutoff.", "caveats": ["Our PAW files hold the 4f electrons of Pr in the core, as those of a trivalent ion, so its 4f moments and levels are left out unless a method treats that shell by name."]}, "notes": ["Our DFT code strained the relaxed crystal, in PBE."], "structure": {"cell": {"a": 7.823}, "sites": [["Pr", "2a", 0, 0, 0], ["Fe", "8c", 0.25, 0.25, 0.25], ["P", "24g", 0, 0.1519, 0.3532]], "relaxed_in": "PBE", "starting_structure": "a measured one from the Crystallography Open Database"}, "values": {"bulk_modulus_in_GPa": 157, "shear_modulus_in_GPa": 118, "Young's_modulus_in_GPa": 282}, "notes_on_the_results": {"notes": ["Elastic constants in GPa (atoms relaxed under strains of about 2%): C₁₁ = 322, C₁₂ = 74.1, C₄₄ = 114.", "A polycrystal, by Hill's mean: bulk modulus 157 GPa, shear modulus 118 GPa, Young's modulus 282 GPa, Poisson's ratio 0.20."]}, "run_times": {"this_calculation": ["Our DFT code, PBE relaxation in a fixed cell for the elastic constants, 2 runs (17 atoms, 10×10×10 k-mesh, 5 steps): 96 s to 3.5 min each on 16 vCPUs."]}}